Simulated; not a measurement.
{"formula": "Sc2W3Ge4", "space_group": "P2_1/c", "property": "electric field gradients and quadrupole couplings", "method": {"name": "r²SCAN", "program": "dft", "known_error": "In our tests on 74 crystals, 83 quadrupole couplings of various elements lay typically 10% from the measured ones, and within 25% four times in five, though small ones can be far off."}, "notes": ["The gradients are for atoms at rest. Vzz is the tensor's principal value of largest size. A coupling is the size of eQVzz/h, for the isotope's tabulated quadrupole moment Q (Stone, IAEA, INDC(NDS)-0833, 2021). A site's number counts its element's sites in the structure's order.", "Spin–orbit coupling is left out, which can move the gradients at and beside W. In our tests it moved some heavy elements' by next to nothing, and Bi's in Bi₂Se₃ by over half.", "We haven't compared a gradient at W1 and W2 with measurement, so the known error doesn't cover it."], "caution": "Some of these results are doubtful; see the notes after them.", "values": {"sites": {"Sc": {"Vzz_1e21_V_per_m2": -0.79, "asymmetry": 0.55, "Vzz_axis": "at 55° to its shortest bond (to Ge)", "isotope": "45Sc", "quadrupole_coupling_size_MHz": 4.19, "highest_NQR_line_MHz": 0.869}, "W1": {"Vzz_1e21_V_per_m2": 7.39, "asymmetry": 0.81}, "W2": {"Vzz_1e21_V_per_m2": 11.7, "asymmetry": 0.53}, "Ge1": {"Vzz_1e21_V_per_m2": 7.12, "asymmetry": 0.7, "isotope": "73Ge", "quadrupole_coupling_size_MHz": 33.8, "highest_NQR_line_MHz": 5.4}, "Ge2": {"Vzz_1e21_V_per_m2": -8.18, "asymmetry": 0.72, "isotope": "73Ge", "quadrupole_coupling_size_MHz": 38.7, "highest_NQR_line_MHz": 6.18}}}, "structure": {"cell": {"a": 6.802, "b": 6.893, "c": 6.704, "beta": 109.22}, "sites": [["Sc", "4e", 0.3107, 0.173, 0.4458], ["W", "2a", 0, 0, 0], ["W", "4e", 0.2524, 0.6586, 0.2556], ["Ge", "4e", 0.0039, 0.1369, 0.6324], ["Ge", "4e", 0.4133, 0.5421, 0.6516]], "relaxed_in": "r²SCAN", "starting_structure": "a calculated one from the Alexandria database"}, "ground_state": {"method": "r²SCAN", "program": "dft", "energy_above_hull_meV_per_atom": 48, "magnetic_order": "none"}, "notes_on_the_results": {"notes": ["At W1, W2, Ge1 and Ge2, a coarser mesh of k-points may change the gradient by up to a quarter, or by 0.04 × 10²¹ V/m² where it is small.", "Where the asymmetry is near 1, Vzz's sign and axis say little."]}, "run_times": {"this_property": ["r²SCAN single point with electric field gradients, 2 runs (18 atoms): 28 s (336 k-points) and 57 s (640 k-points) on 16 vCPUs (Intel Xeon)."]}}